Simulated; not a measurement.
{"fragment": "SiH3N(CH3)2", "formula": "SiC2H9N", "covered_by": "Br*, 8 in the cell, or 6.4 a nm²", "face": "tetragonal WSi₂(112)", "about": "Part of a network of reactions for the thermal atomic layer deposition of WSi2 on itself. The slab was cut from the crystal at rev-vdW-DF2's lattice (a = 3.226, c = 7.858 Å), and is 8.4 Å thick, with its lowest 57% of atoms held and Si outermost. In rev-vdW-DF2 it had the lowest surface energy of 19 endings of 9 low-index faces that aren't polar, each in its smallest cell, at chemical potentials midway between those of the film's equilibria with its two neighbouring solids. In rev-vdW-DF2's tests of this slab with Cl, CO and an adatom, a finer k-mesh than the energies' moved an energy of adsorption by up to 0.005 eV (0.3%), a wider cell (where the site was the same) by 0.04 eV (2.4%), and more held layers by 0.09 eV (5.5%), where the percentages are of those energies' mean size. Its outer atoms shift off their symmetric places, in patterns that lie within 0.02 eV a cell of one another. The film is taken to be this form of the crystal, though it may grow in another, or be amorphous.", "method": "Plane-wave PAW DFT in our DFT code. rev-vdW-DF2 made the structures and vibrations, from starts that learned potentials proposed, and r²SCAN+rVV10, optB88-vdW and RPBE are single points on those structures. optB88-vdW is close kin to rev-vdW-DF2, so their agreement shows little. RPBE has no dispersion, so it binds large fragments too weakly, to the slab and to each other. A star marks what is adsorbed. Energies are electronic, with no zero-point energy unless they say so. PET-MAD ran with D3 dispersion. The slab is W24Si60, with its lowest 48 atoms held, in a cell of 1.24 nm² by 27.5 Å, with a dipole correction. Its k-mesh is 2×2 shifted for structures and 3×3 for energies, which are extrapolated from a Gaussian smearing of 0.2 eV. Each energy had a search for lower electronic states. rev-vdW-DF2's also tested for a magnet, and the other methods have spin only where it found one. In a bond or a structure the slab's atoms are marked (s) and the layer's (l), and z is from the slab's highest atom under the layer alone. Atoms count as bonded within 1.22 times the sum of their covalent radii plus 0.1 Å, and hollows of different stacking aren't told apart. Wavenumbers are with the slab held still, so by the reduced mass the stretch of a bond to one of its atoms is too low, by up to about half where that atom is much the lighter. The layer is held still too, so the stretch of a heavy atom's bond to one of its light atoms can be several times too low. The layer's copies are spectators, and whatever the equation names is added to them. Every structure has that same count, which stay whole on the slab but are arranged anew, and its energy is taken against the layer alone, as its own search arranged it, which needn't be the lowest way. What is added can squeeze the spectators into the rest of a small cell, which can cost more than on a wide face at this coverage. Only a metal atom that is added, bare or in a complex, may bond to spectators, and not if one of its ligands is their like. Any other bond to one counts as another species, and so as another step. Whether such a layer would form, or last at a process's temperature, isn't tested here.", "the_layer_alone_in_rev-vdW-DF2": {"copies_by_their_bonds": {"Br to 1 Si": 6, "Br to 1 Si and 1 W": 2}, "it_rebuilds_the_face": "It moves atoms of the slab by up to about 0.9 Å."}, "known_errors": ["Against 9 binding energies of H, O and small molecules on Ru, Rh and Ir, derived from measurements, the mean absolute error was 0.33 eV (29% of the mean size) in rev-vdW-DF2, 0.49 (43%) in r²SCAN+rVV10, 0.33 (29%) in optB88-vdW and 0.29 (25%) in RPBE. In rev-vdW-DF2, all of them were too strong. RPBE's error is mostly that of NH₃ and two alkanes, which it binds too weakly or not at all. In rev-vdW-DF2, 7 differences between them of over 0.2 eV (0.61 on average) were 25% off, and 100% had the right sign. So rev-vdW-DF2 missed our pass mark (0.2 eV and 25%, with differences under 50% off and 85% right in sign). Trends between faces are barely tested. No measured case had a halogen, a precursor or a large ligand, or was on Mo or a compound.", "That check is of clean faces. Among spectators only two values were checked, water's binding among O on Ru and CO's barrier to burning among O on Rh (with 0.44 of a layer, against the measured 0.5), and the mean absolute error was 0.18 eV (20% of the mean size) in rev-vdW-DF2, 0.33 (37%) in r²SCAN+rVV10, 0.18 (21%) in optB88-vdW and 0.27 (30%) in RPBE. These are too few for a pass.", "A lower arrangement may exist. A fragment that is no step's reactant has seldom had such a start.", "Of 161 random states and tops on covered faces, a search twice as long from another seed found one lower by over 0.1 eV for 29 (18%), by 1.12 eV at most, and only a higher one for 25. It found one for 1 of the 2 that had none.", "In 14 random cases with no spin in the narrower cells, VASP's r²SCAN+rVV10 gave the saddles' heights over their two ends within 0.008 eV of this program's on average (1.0% of their mean size), and 0.04 eV at worst."], "search": "The learned potential PET-MAD relaxed 112 starts, and then 64 changes to the lowest. The starts brought the free molecule down onto the layer or into a hole in it, or took its poses from the clean face, so a lower form may lie behind a barrier. Some were set aside, as it bonded to a spectator (4 starts); one of the slab's atoms left its site (3 starts). Another learned potential relaxed the lowest again. DFT relaxed 3 of the proposed structures.", "reaction": "SiH3N(CH3)2(g) → SiH3N(CH3)2*", "its_energy_eV": {"covered": {"rev-vdW-DF2": -0.42, "r²SCAN+rVV10": -0.47, "optB88-vdW": -0.57, "RPBE": 0.38, "range": "0.95 eV, 207% of their mean size (0.15 eV without RPBE)", "signs": "differ, but only by RPBE's"}, "clean": {"rev-vdW-DF2": -1.31, "r²SCAN+rVV10": -1.43, "optB88-vdW": -1.33, "RPBE": -0.24}}, "rise_from_the_clean_face_eV": {"rev-vdW-DF2": 0.89, "r²SCAN+rVV10": 0.96, "optB88-vdW": 0.76, "RPBE": 0.62, "range": "0.34 eV, 42% of their mean size (0.20 eV without RPBE)", "signs": "agree"}, "in_rev-vdW-DF2": {"bonded": "it lies clear of the slab", "bonded_on_the_clean_face": "N to 1 Si", "bonds_to_the_slab_Å": "none, and the nearest contact is 3.20 Å", "own_bonds_Å": {"C1–N5": 1.45, "N5–C6": 1.45, "N5–Si10": 1.73, "Si10–H11": 1.49, "Si10–H12": 1.49, "Si10–H13": 1.51}, "bader_charge_e": 0.06, "bader_charges_e": {"C1": 0.35, "N5": -1.44, "C6": 0.36, "Si10": 2.76}, "work_function_eV": {"the_layer_alone": 5.37, "with_it": 5.13}, "wavenumbers_cm-1": "21 38 50 72 90 104 145 215 244 252 280 359 637 686 707 886 895 927 993 1055 1081 1122 1176 1264 1398 1419 1420 1428 1448 1470 2037 2154 2174 2857 2860 2907 2914 3003 3016", "to_the_nearest_spectators_Å": ["H3–Br(l) 3.10", "H3–Br(l) 3.44", "Si10–Br(l) 3.64"], "structure_Å": "C1 0.00 0.00 4.54; H2 -0.94 0.51 4.30; H3 0.15 -0.81 3.80; H4 -0.11 -0.48 5.53; N5 1.11 0.94 4.54; C6 2.38 0.33 4.89; H7 2.32 -0.15 5.89; H8 2.69 -0.45 4.17; H9 3.17 1.09 4.93; Si10 0.96 2.54 3.90; H11 -0.32 3.13 4.40; H12 2.14 3.30 4.37; H13 0.91 2.60 2.39; Br(l) -1.33 -1.21 1.10; Br(l) 1.00 -3.76 2.26; Br(l) 1.38 5.72 2.18"}, "notes": ["SiH3N(CH3)2* is bound differently on the clean face (N to 1 Si), so the two faces' values are of unlike states."], "notes_on_the_results": {"doubts": ["SiH3N(CH3)2*, with the layer, moves an atom of the slab by about 0.97 Å, so it doesn't simply lie on the face as that was cut."]}, "run_times": ["a search for a fragment's layers with the learned potential PET-MAD (100 atoms): 1,198 s on 16 vCPUs (AMD EPYC).", "anneals by molecular dynamics, and relaxations with a learned potential, and not DFT (92 atoms): 98 s on one shared H100.", "relaxations with a learned potential, and not DFT, 2 runs (92 to 105 atoms): 1 to 2 s each on one shared H100.", "rev-vdW-DF2 relaxation of a slab in our DFT code, 7 runs (92 to 105 atoms): 66 to 221 s each on 16 vCPUs (AMD EPYC, Intel Xeon).", "rev-vdW-DF2 single point on a slab in our DFT code, with a search for lower electronic states, 4 runs (92 to 105 atoms): 29 to 335 s each on 16 vCPUs (AMD EPYC, Intel Xeon).", "a search for a fragment's poses with the learned potential PET-MAD (97 atoms): 691 s on 16 vCPUs (Intel Xeon).", "a search for a fragment's poses among spectators with the learned potential PET-MAD (105 atoms): 550 s on 16 vCPUs (AMD EPYC).", "r²SCAN+rVV10 single point on a slab in our DFT code, with a search for lower electronic states, 2 runs (92 to 105 atoms): 114 to 214 s each on 16 vCPUs (AMD EPYC, Intel Xeon).", "optB88-vdW single point on a slab in our DFT code, with a search for lower electronic states, 2 runs (92 to 105 atoms): 75 to 77 s each on 16 vCPUs (Intel Xeon).", "RPBE single point on a slab in our DFT code, with a search for lower electronic states, 2 runs (92 to 105 atoms): 48 to 54 s each on 16 vCPUs (Intel Xeon).", "rev-vdW-DF2 force constants of an adsorbate by finite differences in our DFT code, 3 runs (105 atoms): 312 to 721 s each on 16 vCPUs (AMD EPYC, Intel Xeon)."]}